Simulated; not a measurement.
{"formula": "Bi2NiSbO8", "space_group": "Cmmm", "property": "band gap", "method": {"name": "HSE06, without phonons or spin–orbit coupling", "program": "dft", "known_error": "In our tests HSE06 left no gap in two magnets that are measured to have one of about 1 eV or more."}, "notes": ["The calculation keeps the crystal's symmetry, so it could miss a gap that needs orbitals or charges to order, or atoms to pair.", "The remaining notes are on the crystal's structure and ground state.", "r²SCAN+U can choose the wrong magnetic order, or give one to a crystal that really has none."], "caution": "The crystal's structure or ground state is in some doubt; see the notes after the results.", "values": {"band_gap_eV": 0.0, "sizes_of_the_largest_moments_within_atomic_spheres_μB": {"Ni": 1.7}}, "structure": {"cell": {"a": 6.798, "b": 6.8, "c": 6.63}, "sites": [["Bi", "4k", 0, 0, 0.2437], ["Ni", "2b", 0.5, 0, 0], ["Sb", "2c", 0.5, 0, 0.5], ["O", "4i", 0, 0.2038, 0], ["O", "4j", 0, 0.2045, 0.5], ["O", "8o", 0.3158, 0, 0.2648]], "relaxed_in": "r²SCAN+U (U = 2.4 eV on Ni)", "starting_structure": "a calculated one from the Alexandria database"}, "ground_state": {"method": "r²SCAN+U", "program": "dft", "energy_above_hull_meV_per_atom": 74, "band_gap_eV": 0.0, "band_gap_with_spin_orbit_eV": 0.0, "magnetic_order": "antiferromagnetic", "kind_of_order_is_decided_in_this_method": false}, "notes_on_the_results": {"notes": ["The remaining notes are on the crystal's structure and ground state.", "The magnetic order is undecided, since the lowest states are too close to rank with confidence.", "The crystal comes out as a metal with its U, which suits insulators: a U favours moments, and an order of charges or orbitals that would open a gap can be missed."]}, "run_times": {"this_property": ["HSE06 single point with band energies, 2 runs (24 atoms, 50 k-points, bands at 6 k-points, spin-polarised): 70 to 93 s each on 16 vCPUs (AMD EPYC).", "PBEsol+U single point, 2 runs (24 atoms, 16 k-points, spin-polarised): 12 to 15 s each on 4 vCPUs (AMD EPYC).", "PBEsol+U search for the lowest filling of the orbitals (24 atoms, 16 k-points, spin-polarised, light settings): 10 s on 4 vCPUs (AMD EPYC).", "Together these used 46 vCPU-minutes."]}}